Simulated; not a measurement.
{"material": "amorphous SiO₂/largely crystalline HfO₂ with an oxide layer of 50% Po and 50% Y, at 3.6×10¹⁴ cations/cm²", "family": "thinner and thicker dipole layers between amorphous silica and largely crystalline hafnia", "design": {"dopant": "Y", "codopant": "Po", "share": 50, "cations": 4}, "added_cations_1e14_per_cm2": {"Po": 1.81, "Y": 1.81}, "method": "Learned potentials made this structure. NEP89 quenched the two films, and PET-MAD relaxed them, and then, with every mass set to 25 u, melted the middle of the stack at 5000 K, held it at 3200 K for 4.5 ps, cooled it to 1400 K in 9 ps and then to 100 K, and relaxed it. r²SCAN at 500 eV (PAW, Γ point, dipole correction) then relaxed it for up to 12 steps, towards 0.12 eV/Å. Atoms tagged 0 stayed where the potentials put them, and those tagged 2 moved as one body. The undoped stacks' and crystalline oxides' values were calculated beforehand in the DFT code, with the same PAW files. A threshold shift is the vacuum step of a blank, which is the same stack with a layer of HfO₂, less this stack's. The blank's layer has as many cations as this one. What HSE06 adds to the blank is taken from a blank with eight. No cell was tested for whether bonds still join the silica to the hafnia.", "check_against_measurements": "At this dose the method failed its check. With La, Al and Y, mean shifts from the blank were 0.165 V off, where predicting no shift gives 0.166, though the three came out in the measured order. From the stack with no layer, which wasn't the check's zero, they were 0.05 V off. The measured values were interpolated or scaled from other doses, and the other elements and quantities are unchecked at this one. No measured shift was compared for Po. Measured with Y alone, in other stacks: −0.14 V for 0.1 nm of its oxide, and −0.22 V for 0.7 nm (Zheng et al., IEEE Transactions on Electron Devices, 2022).", "limits": "There is no silicon channel, gate metal or fixed charge, and the layer was put at the interface by hand. The potentials have no explicit long-range electrostatics. PET-MAD's energies favour large dipoles more than r²SCAN's do, so it probably exaggerates differences between layers. The slab's free faces can set its gap. The melt's height is fixed by an assumed volume for each oxide, which the added thickness mostly repeats.", "note": "This is one small glass. Its step scatters from glass to glass by 0.6 to 1.2 V, depending on the layer, so only the mean of many is a prediction. A state's shares are as the DFT code divides it among the atoms, and another division would give other shares.", "zero_of_the_shifts": "The blank only adds HfO₂ to HfO₂, which should shift nothing, yet its vacuum step lies 0.21 ± 0.05 V from that of the stack with no layer, for an unknown cause. So the zero of these shifts is unsure by about that much, and those from the blank were mostly more negative than the measured ones.", "threshold_shift_of_all_cells_V": {"mean": -0.517, "standard_error": 0.073, "cells": 127, "mean_from_the_stack_with_no_layer": -0.297}, "r2SCAN": {"vacuum_step_hafnia_less_silica_eV": -0.51, "slab_gap_eV": 3.27, "highest_filled_state_shares": {"O": 0.95, "Si": 0.0, "Hf": 0.05, "Y": 0.0, "Po": 0.0}, "lowest_empty_state_shares": {"O": 0.46, "Si": 0.02, "Hf": 0.02, "Y": 0.0, "Po": 0.5}, "threshold_shift_V": -0.678, "largest_force_left_eV_per_angstrom": 0.051, "dopants": {"Po": {"effective_coordination_number": 3.29, "oxygen_bond_angstrom": 2.029, "share_of_its_oxygens_on_Si": 0.67, "share_of_its_oxygens_on_Hf": 0.33}, "Y": {"effective_coordination_number": 5.15, "oxygen_bond_angstrom": 2.227, "share_of_its_oxygens_on_Si": 0.64, "share_of_its_oxygens_on_Hf": 0.73}}, "Si_O_Si_bridges": 36, "oxygens_on_one_Si": 24, "O_O_bonds": 0}, "structure_from_the_learned_potentials": {"cell_angstrom": [10.5, 10.5, 28.0], "elements": "O O O O O O Si O O O O O Si Si O O Si O O Si O O Si Si O O O Si O Si Si O O O O O Si O O O Si O O Si Si Si O Si Si Si Si Si O O Si Si O O O O O Si O O Si O O O O O O O Hf O Hf Hf O Hf Hf Hf O Hf O O O O O O O Hf Hf O Hf Hf O O O O Hf O O O Hf O O O O Hf O O O O O Hf O O O Hf Hf Hf O Hf O O O Hf Hf O O O O O O O O O O Hf Hf O O O Hf O O Y O O O O Y Po O O Po", "tags": "11011101000011110100001111110101011001101010001011111001111110011000000121112121222212212121211121221121211211122111211112222122112212222121112211111111111", "positions_angstrom": [[5.951, 0.884, 10.383], [8.643, 7.16, 14.917], [5.738, 10.232, 6.235], [2.629, 6.937, 16.562], [2.927, 9.369, 17.199], [3.537, 0.066, 10.983], [6.43, 6.566, 7.464], [4.69, 0.043, 13.228], [1.25, 0.537, 7.349], [0.655, 1.933, 5.228], [3.642, 8.702, 6.674], [6.142, 5.999, 8.985], [4.154, 5.09, 12.214], [4.936, 6.533, 9.976], [10.057, 1.348, 9.029], [8.462, 0.938, 11.144], [0.728, 7.141, 7.865], [2.224, 1.742, 9.413], [9.621, 7.134, 5.318], [8.644, 1.46, 8.203], [10.139, 5.967, 7.622], [3.02, 0.403, 5.556], [4.236, 10.332, 17.295], [2.496, 3.253, 13.768], [9.285, 9.803, 12.939], [8.225, 5.303, 12.186], [0.984, 0.959, 11.91], [4.752, 9.534, 14.479], [0.461, 9.756, 5.123], [9.901, 0.074, 14.202], [0.999, 1.764, 8.385], [3.794, 1.36, 17.302], [2.16, 6.698, 7.212], [0.865, 7.296, 9.494], [4.236, 5.197, 10.592], [4.944, 6.432, 6.749], [1.363, 0.512, 5.732], [7.723, 2.434, 9.12], [10.258, 4.754, 15.317], [7.773, 0.113, 7.977], [3.074, 0.328, 9.455], [8.379, 9.39, 5.806], [5.134, 10.088, 15.939], [7.14, 9.61, 6.863], [4.124, 10.233, 6.613], [3.674, 7.267, 7.384], [3.072, 6.222, 12.723], [10.28, 2.947, 6.213], [1.12, 8.716, 10.319], [8.882, 9.845, 11.369], [9.361, 6.03, 15.82], [7.16, 1.851, 10.541], [0.399, 6.243, 12.05], [0.056, 8.493, 7.269], [9.87, 8.713, 5.816], [7.058, 4.265, 12.691], [8.161, 5.1, 16.498], [5.671, 5.095, 12.842], [3.193, 9.057, 14.436], [7.667, 8.904, 11.087], [8.962, 10.069, 15.43], [9.252, 5.818, 6.266], [8.962, 2.128, 6.751], [5.277, 7.505, 11.156], [1.647, 7.0, 12.757], [9.746, 4.379, 5.622], [3.961, 7.389, 8.979], [6.796, 8.162, 7.527], [7.65, 5.815, 6.671], [4.055, 0.388, 8.106], [0.745, 3.134, 7.528], [2.039, 9.549, 9.309], [5.244, 6.701, 21.347], [7.599, 2.131, 16.766], [8.838, 3.127, 15.56], [1.603, 8.547, 15.796], [5.244, 2.817, 22.82], [6.999, 2.538, 18.653], [3.494, 4.113, 22.45], [2.548, 0.088, 12.924], [1.744, 2.817, 22.823], [6.995, 9.364, 22.448], [10.494, 0.334, 21.062], [6.994, 2.863, 20.866], [2.572, 4.094, 15.114], [5.247, 8.069, 22.818], [5.244, 0.009, 22.872], [2.665, 1.677, 14.001], [3.492, 2.862, 20.865], [10.326, 7.864, 18.68], [3.494, 9.363, 22.448], [8.433, 4.02, 18.892], [6.992, 4.113, 22.45], [10.371, 3.001, 18.756], [5.287, 1.698, 19.31], [0.499, 4.611, 18.021], [3.494, 0.335, 21.058], [10.154, 2.033, 16.956], [8.742, 6.699, 21.348], [10.498, 8.114, 20.862], [1.61, 7.105, 19.233], [8.609, 6.805, 19.197], [10.494, 9.361, 22.449], [3.11, 4.453, 17.835], [3.495, 5.586, 21.061], [9.684, 1.707, 14.152], [5.597, 6.852, 19.18], [1.744, 6.699, 21.346], [5.041, 9.495, 18.493], [8.891, 9.323, 19.033], [7.354, 9.898, 17.22], [8.745, 8.068, 22.819], [8.744, 0.01, 22.877], [7.193, 5.542, 18.271], [7.624, 3.628, 14.06], [1.801, 8.424, 11.812], [10.495, 2.861, 20.868], [1.738, 5.142, 16.557], [9.179, 0.224, 17.499], [3.557, 2.764, 18.684], [0.27, 9.369, 17.31], [5.245, 1.45, 21.347], [3.495, 8.112, 20.863], [1.744, 5.259, 22.873], [5.244, 5.259, 22.875], [7.449, 8.599, 15.552], [1.744, 1.449, 21.35], [8.746, 2.818, 22.823], [6.02, 8.562, 14.158], [10.414, 6.87, 16.789], [8.74, 5.259, 22.876], [6.993, 5.585, 21.06], [1.712, 2.04, 19.19], [6.998, 8.114, 20.862], [1.744, 8.068, 22.817], [6.997, 0.337, 21.06], [1.745, 0.008, 22.875], [6.914, 8.629, 18.783], [10.493, 4.113, 22.452], [5.83, 4.115, 18.288], [6.964, 7.408, 17.127], [8.79, 1.464, 19.185], [8.746, 1.45, 21.351], [10.492, 5.585, 21.062], [1.059, 3.636, 13.07], [3.584, 7.575, 18.483], [6.96, 3.099, 11.557], [10.237, 4.094, 10.338], [10.165, 9.354, 10.501], [1.189, 7.304, 14.252], [5.646, 9.56, 11.455], [9.462, 5.874, 10.692], [3.593, 3.65, 12.648], [0.93, 10.096, 14.426], [10.251, 2.554, 12.024]]}, "structure_after_r2SCAN": {"cell_angstrom": [10.5, 10.5, 28.0], "elements": "O O O O O O Si O O O O O Si Si O O Si O O Si O O Si Si O O O Si O Si Si O O O O O Si O O O Si O O Si Si Si O Si Si Si Si Si O O Si Si O O O O O Si O O Si O O O O O O O Hf O Hf Hf O Hf Hf Hf O Hf O O O O O O O Hf Hf O Hf Hf O O O O Hf O O O Hf O O O O Hf O O O O O Hf O O O Hf Hf Hf O Hf O O O Hf Hf O O O O O O O O O O Hf Hf O O O Hf O O Y O O O O Y Po O O Po", "tags": "11011101000011110100001111110101011001101010001011111001111110011000000121112121222212212121211121221121211211122111211112222122112212222121112211111111111", "positions_angstrom": [[6.067, 1.009, 10.534], [8.791, 7.153, 15.038], [5.738, 10.232, 6.235], [2.774, 6.925, 16.642], [3.086, 9.345, 17.271], [3.611, 0.123, 11.0], [6.43, 6.566, 7.464], [4.808, 0.001, 13.282], [1.25, 0.537, 7.349], [0.655, 1.933, 5.228], [3.642, 8.702, 6.674], [6.142, 5.999, 8.985], [4.336, 5.144, 12.31], [4.96, 6.56, 9.984], [10.063, 1.312, 9.0], [8.62, 1.017, 11.203], [0.728, 7.141, 7.865], [2.23, 1.751, 9.406], [9.621, 7.134, 5.318], [8.644, 1.46, 8.203], [10.139, 5.967, 7.622], [3.02, 0.403, 5.556], [4.39, 10.311, 17.383], [2.686, 3.268, 13.869], [9.38, 9.876, 13.017], [8.464, 5.373, 12.365], [1.095, 0.983, 11.978], [4.885, 9.507, 14.552], [0.461, 9.756, 5.123], [10.028, 0.064, 14.312], [0.999, 1.764, 8.385], [3.948, 1.341, 17.429], [2.16, 6.698, 7.212], [0.891, 7.315, 9.489], [4.328, 5.23, 10.681], [4.944, 6.432, 6.749], [1.363, 0.512, 5.732], [7.785, 2.459, 9.144], [10.411, 4.743, 15.383], [7.773, 0.113, 7.977], [3.103, 0.354, 9.482], [8.379, 9.39, 5.806], [5.265, 10.103, 16.001], [7.14, 9.61, 6.863], [4.124, 10.233, 6.613], [3.674, 7.267, 7.384], [3.259, 6.276, 12.831], [10.28, 2.947, 6.213], [1.196, 8.705, 10.355], [8.989, 9.909, 11.445], [9.535, 6.017, 15.917], [7.315, 1.936, 10.622], [0.641, 6.184, 12.03], [0.056, 8.493, 7.269], [9.87, 8.713, 5.816], [7.262, 4.333, 12.801], [8.344, 5.087, 16.618], [5.877, 5.18, 12.878], [3.323, 9.044, 14.511], [7.758, 8.993, 11.149], [9.108, 10.032, 15.533], [9.252, 5.818, 6.266], [8.962, 2.128, 6.751], [5.332, 7.578, 11.115], [1.806, 7.007, 12.813], [9.746, 4.379, 5.622], [3.961, 7.389, 8.979], [6.796, 8.162, 7.527], [7.65, 5.815, 6.671], [4.055, 0.388, 8.106], [0.745, 3.134, 7.528], [2.091, 9.563, 9.346], [5.419, 6.688, 21.464], [7.737, 2.108, 16.876], [8.976, 3.13, 15.713], [1.749, 8.519, 15.889], [5.418, 2.804, 22.937], [7.166, 2.529, 18.778], [3.668, 4.1, 22.567], [2.664, 0.088, 12.99], [1.919, 2.805, 22.94], [7.17, 9.352, 22.565], [10.669, 0.322, 21.179], [7.168, 2.851, 20.983], [2.731, 4.059, 15.244], [5.421, 8.057, 22.935], [5.418, -0.003, 22.989], [2.82, 1.677, 14.043], [3.667, 2.85, 20.982], [10.494, 7.845, 18.799], [3.669, 9.351, 22.565], [8.593, 4.009, 19.012], [7.166, 4.101, 22.567], [10.539, 2.971, 18.876], [5.46, 1.678, 19.425], [0.626, 4.575, 18.095], [3.669, 0.323, 21.175], [10.291, 2.018, 17.064], [8.917, 6.687, 21.465], [10.672, 8.101, 20.979], [1.78, 7.087, 19.331], [8.773, 6.8, 19.299], [10.669, 9.348, 22.566], [3.279, 4.47, 17.979], [3.67, 5.573, 21.178], [9.839, 1.702, 14.304], [5.773, 6.837, 19.295], [1.918, 6.687, 21.463], [5.201, 9.465, 18.564], [9.057, 9.307, 19.141], [7.505, 9.874, 17.332], [8.919, 8.056, 22.936], [8.918, -0.002, 22.994], [7.351, 5.526, 18.393], [7.79, 3.635, 14.154], [1.921, 8.411, 11.83], [10.67, 2.848, 20.985], [1.915, 5.117, 16.691], [9.332, 0.189, 17.61], [3.736, 2.756, 18.806], [0.431, 9.342, 17.409], [5.42, 1.438, 21.464], [3.67, 8.1, 20.98], [1.918, 5.246, 22.99], [5.418, 5.247, 22.992], [7.573, 8.568, 15.673], [1.919, 1.437, 21.467], [8.92, 2.806, 22.94], [6.144, 8.52, 14.271], [10.586, 6.852, 16.883], [8.915, 5.246, 22.993], [7.167, 5.573, 21.177], [1.886, 2.046, 19.294], [7.172, 8.101, 20.98], [1.918, 8.055, 22.934], [7.171, 0.325, 21.177], [1.92, -0.004, 22.992], [7.081, 8.606, 18.904], [10.668, 4.101, 22.569], [5.996, 4.094, 18.376], [7.115, 7.384, 17.235], [8.959, 1.445, 19.289], [8.921, 1.438, 21.468], [10.666, 5.573, 21.179], [1.28, 3.65, 13.114], [3.749, 7.548, 18.581], [7.223, 3.22, 11.605], [10.339, 3.963, 10.48], [10.264, 9.363, 10.6], [1.302, 7.329, 14.287], [5.733, 9.617, 11.468], [9.644, 5.766, 10.802], [3.824, 3.704, 12.803], [1.061, 10.09, 14.486], [10.388, 2.55, 12.238]]}, "run_times": ["melt and quench of 2 cells with the learned potential PET-MAD, 64 runs (155 atoms): 2,011 to 4,575 s each on 4 vCPUs (AMD EPYC, Intel Xeon).", "r²SCAN relaxation, 128 runs (155 atoms): 317 to 1,698 s each on 16 vCPUs (AMD EPYC, Intel Xeon).", "HSE06 single point, 4 runs (155 atoms): 602 to 861 s each on 16 vCPUs (AMD EPYC)."]}